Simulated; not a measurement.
{"formula": "Sr2(NO3)(OH)3", "space_group": "P-62m", "property": "electric field gradients and quadrupole couplings", "method": {"name": "r²SCAN", "program": "dft", "known_error": "In our tests on 74 crystals, 83 quadrupole couplings of various elements lay typically 10% from the measured ones, and within 25% four times in five, though small ones can be far off."}, "notes": ["The gradients are for atoms at rest. Vzz is the tensor's principal value of largest size. A coupling is the size of eQVzz/h, for the isotope's tabulated quadrupole moment Q (Stone, IAEA, INDC(NDS)-0833, 2021). A site's number counts its element's sites in the structure's order.", "Our tests had no ²H, and no ¹⁴N in a molecule. Where water or a CH₃, NH₃ or NH₄ group turns, a measured coupling is an average, and can be far smaller.", "The remaining notes are on the crystal's structure and ground state.", "The gap in r²SCAN is typically 20 to 30% too narrow, by our tests."], "caution": "Some of these results are doubtful; see the notes after them.", "values": {"sites": {"Sr": {"Vzz_1e21_V_per_m2": -3.95, "asymmetry": 0.0, "isotope": "87Sr", "quadrupole_coupling_size_MHz": 29.1, "highest_NQR_line_MHz": 4.85}, "N": {"Vzz_1e21_V_per_m2": -0.49, "asymmetry": 0.0, "Vzz_axis": "along c", "isotope": "14N", "quadrupole_coupling_size_MHz": 0.245, "highest_NQR_line_MHz": 0.183}, "H": {"Vzz_1e21_V_per_m2": 4.58, "asymmetry": 0.0, "isotope": "2H", "quadrupole_coupling_size_MHz": 0.316, "highest_NQR_line_MHz": 0.238}, "O1": {"Vzz_1e21_V_per_m2": 21.7, "asymmetry": 0.83, "isotope": "17O", "quadrupole_coupling_size_MHz": 13.4, "highest_NQR_line_MHz": 3.65}, "O2": {"Vzz_1e21_V_per_m2": 13.4, "asymmetry": 0.01, "isotope": "17O", "quadrupole_coupling_size_MHz": 8.28, "highest_NQR_line_MHz": 2.48}}}, "structure": {"cell": {"a": 6.596, "c": 3.555}, "sites": [["Sr", "2c", "1/3", "2/3", 0], ["N", "1a", 0, 0, 0], ["H", "3g", 0.3082, 0, 0.5], ["O", "3f", 0.8102, 0, 0], ["O", "3g", 0.4543, 0, 0.5]], "relaxed_in": "r²SCAN", "starting_structure": "a measured one from the Crystallography Open Database"}, "ground_state": {"method": "r²SCAN", "program": "dft", "energy_above_hull_meV_per_atom": 0, "magnetic_order": "none"}, "notes_on_the_results": {"notes": ["By Löwdin's projections, N's p orbital along the axis of Vzz holds 1.17 electrons, and the two across it 0.99 each on average. These counts move charge from anions to cations, so they compare only between sites with like neighbours, and to about 0.03 electron. In our tests an imbalance of under 0.2 electron followed the gradient poorly.", "Where the asymmetry is near 1, Vzz's sign and axis say little."]}, "run_times": {"this_property": ["r²SCAN single point with electric field gradients (12 atoms, 396 k-points): 11 s on 4 vCPUs (AMD EPYC).", "r²SCAN single point (12 atoms, 396 k-points): 13 s on 4 vCPUs (AMD EPYC).", "Together these used 96 vCPU-seconds."]}}